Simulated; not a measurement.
{"property": "capture of carriers at a defect's level", "host": "diamond", "formula": "C", "space_group": "Fd-3m", "defect": "an interstitial B", "symbol": "B_i", "level": "(0/-1)", "method": "Every value is calculated by DFT, and not measured, in our plane-wave PAW DFT code. Each is under its method's name: the screened hybrid HSE06; DD-r²SCAN, which is r²SCAN with a share of 1/ε∞ = 0.173 of unscreened exact exchange; the middle-range hybrid HISS; or plain r²SCAN, whose gap is too narrow. The cell has 216 sites, on r²SCAN's lattice, with a shifted 2×2×2 k-mesh and smooth cutoffs centred on 390 eV (HSE06, DD-r²SCAN, HISS and r²SCAN). Each charge's start came from a search of many sites, shapes and spins in r²SCAN and HSE06. HSE06 relaxed those starts. To find two states that a downhill path joins, one charge's structure is then given the other charge and relaxed. Each method relaxed both states at those spins, and followed each along the line through the minima, with closed shells kept unpolarised. Lower electronic states were searched for at both minima's structures, and not at the other points. The points take a looser SCF tolerance than the default, which moved a test's energy by under 0.2 meV. Where the carrier leaves its orbital on the defect, the difference of the two curves is extended as a straight line. Levels have Kumagai and Oba's correction (Phys. Rev. B 89, 195205), and count from that method's own band edges. Cross-sections follow Alkauskas, Yan and Van de Walle (Phys. Rev. B 90, 075202), on each method's anharmonic curves. All take HSE06's electron–phonon coupling with the bands within 26 meV of the edge, uncorrected for the cell's charge, and a point charge's Sommerfeld factor at HSE06's harmonic mean mass. That analysis is by our own code. There is no spin–orbit coupling, dispersion term, vibrational entropy or narrowing of the gap by vibrations.", "lab_check": {"result": "This kind missed most of the marks that were set before it was compared with measurements. Only its levels passed. The figures are HSE06's, mostly for Si, Ge and GaN, and no gate oxide or silicon nitride was checked.", "levels": "Passed in HSE06 and DD-r²SCAN, and missed in the other two. 55 of 57 were found, and missed by 0.13 eV on average (10% of the gap), and by up to 0.67. DD-r²SCAN's missed by 0.13, HISS's by 0.18 and r²SCAN's by 0.28. Differences within a host missed by 0.14 eV, which is 90% of their mean size, though those over 0.2 eV had the right sign in 93% of pairs. The only three in oxides (Ga₂O₃ and ZnO) were all about 0.4 eV too shallow (34 to 71% of their depth). HSE06's gaps of GaN and AlN are 8% too narrow, and the other hybrids' 5 to 16% too wide. Oxides' gaps may be further off.", "relaxation_energies": "Missed. 20 were too large by 0.17 eV on average (53% of the measured mean), as an offset and not a factor, and the other hybrids' were larger still. In GaN about 0.07 eV of that comes from how the measured ones are defined. Changes within a host were good to 28%, and those over 0.1 eV had the right sign in 96% of pairs. Ten phonon energies were 37% too low, largely as they leave out the ions beyond the cell.", "light": "Missed. All 16 energies were too low, by 0.45 eV on average (17%; DD-r²SCAN's missed by 12% and HISS's by 11%) and by up to 1.3 in ZnO, though changes over 0.2 eV within a host all had the right sign. Ten widths in GaN were within 11% on average, but their order was unreliable.", "cross_sections": "Missed badly. 30 of 44 got a value. The 16 that release under three times their relaxation energy were off by a median factor of 10, and by up to 10⁵. The other 14 were off by a median factor of about 6,000, and by up to 10¹⁰ or more, nearly all too low, as were all 7 at attractive centres.", "barriers": "Missed. The cross-sections' own had a value for only 11, which missed by 0.02 eV on average, or as much as their size. Of the 16 classical barriers on the curves, 8 were under 0.1 eV, and the rest were 0.12 to 2.3 eV. So a high barrier or a small cross-section here doesn't show that the real capture is slow."}, "known_error": "A random sample, of 69 levels of 25 defects, was repeated in HSE06 in a cell about twice as large, at one k-point. In gaps over 2 eV the levels moved by 0.3% of the gap on average, the relaxation energies by 1.5% of their mean and the barriers by 5% of theirs. In narrower gaps those were 1.3%, 7% and 27%, the last mostly in a few cases. Cross-sections typically moved under twofold, but at worst by over 10⁵ (in Ge). By the later, fuller set of those repeats, about one in nine distances between the minima, and one in seven Huang–Rhys factors, moved by 10% or more. Searching 26 crossings in all coordinates changed their barriers by about 20% of their mean, and lowered 5 by over 0.1 eV. In a small cell, VASP's HSE06 repeated 172 sums of the two relaxation energies to 0.3% of their mean in the wider gaps, and to 0.5% in the narrower. In one more it ended in another electronic state, and was 55% higher. A barrier that rests on an extended curve is rough. Searching 47 defects again, with three times the random moves, found a state that was over 0.1 eV lower at 5 of their 154 stable charges (3%), all in oxides.", "definitions": "Q is the mass-weighted distance along the straight line from the higher charge's minimum (x = 0) to the lower's (x = 1). A charge's relaxation energy is its energy at the other's structure above its own minimum. Its phonon energy is from the cell's curvature along Q about that minimum, and its Huang–Rhys factor counts the phonons in its relaxation. A barrier on the curves is the least classical energy at which the two states meet, with the carrier at its band's edge. Tunnelling or a crossing off the line can make a real activation energy far lower, and a repulsive centre's field adds to it. Marcus's is (released − λ)²/4λ, for the mean relaxation energy λ, where the two are within twofold. A capture is inverted if it releases more than the final charge's relaxation energy. Light's energies are vertical ones, between the level and that band's edge. They're given where they lie in the gap and both charges keep the carrier on the defect, and don't show that it glows. A width is at half height, for a Gaussian. It takes one vibration along the line for all those in the cell, and so is narrower than they would give wherever soft and stiff ones both take part. A cross-section is for direct capture by many phonons alone, into one final structure, and is the coefficient over √(3kT/m), with the density-of-states mass. It leaves out capture through excited or hydrogen-like states, other vibrations, Auger capture and light, so a real one can be far larger. The carrier is taken to be in its band, though many oxides trap holes by themselves. A host's atom between the sites, with an empty site beside it, has sometimes just swung aside by about 1 Å, with its bonds whole. A small v is a vacancy.", "notes_with_values_in_HSE06_unless_they_name_another_method": ["Some of these results are doubtful; see the notes after them."], "band_gap_eV": {"HSE06": 5.29, "DD-r²SCAN": 5.59, "HISS": 6.02, "r²SCAN": 4.36}, "level_above_valence_band_eV": {"HSE06": 3.06, "DD-r²SCAN": 3.06, "HISS": 3.32, "r²SCAN": 2.49}, "distance_between_the_minima_u½Å": {"HSE06": 1.13, "DD-r²SCAN": 1.08, "HISS": 1.15, "r²SCAN": 1.03}, "longest_move_of_an_atom_Å": {"HSE06": 0.17, "DD-r²SCAN": 0.17, "HISS": 0.17, "r²SCAN": 0.16}, "states": [{"charge": 0, "net_spin_μB": 1, "structure_in_HSE06": "One B lies on a 4-fold site of C, with 5 C at 1.54 to 1.89 Å. One C lies 0.71 Å from a 4-fold site of C, with 2 C at 1.25 to 1.35 Å and 1 B at 1.54 Å. Those two atoms are 1.54 Å apart. Of the host's other atoms, these have drawn apart: C–C from 1.54 to 2.33 Å.", "relaxation_energy_eV": {"HSE06": 0.37, "DD-r²SCAN": 0.37, "HISS": 0.41, "r²SCAN": 0.34}, "phonon_energy_meV": {"HSE06": 50, "DD-r²SCAN": 52, "HISS": 51, "r²SCAN": 51}, "Huang_Rhys_factor": {"HSE06": 7.4, "DD-r²SCAN": 7.2, "HISS": 8.0, "r²SCAN": 6.6}}, {"charge": -1, "net_spin_μB": 0, "structure_in_HSE06": "One B lies on a 4-fold site of C, with 4 C at 1.47 to 1.62 Å. One C lies 0.67 Å from a 4-fold site of C, with 2 C at 1.29 to 1.38 Å and 1 B at 1.47 Å. Those two atoms are 1.47 Å apart. Of the host's other atoms, these have drawn apart: C–C from 1.54 to 2.25 Å.", "relaxation_energy_eV": {"HSE06": 0.46, "DD-r²SCAN": 0.47, "HISS": 0.55, "r²SCAN": 0.41}, "phonon_energy_meV": {"HSE06": 66, "DD-r²SCAN": 68, "HISS": 70, "r²SCAN": 65}, "Huang_Rhys_factor": {"HSE06": 7.0, "DD-r²SCAN": 7.0, "HISS": 7.9, "r²SCAN": 6.2}}], "electron_capture": {"reaction": "B_i(0) + e⁻ → B_i(-1)", "centre": "neutral", "energy_released_eV": {"HSE06": 2.23, "DD-r²SCAN": 2.53, "HISS": 2.69, "r²SCAN": 1.87}, "barrier_on_the_curves_eV": {"HSE06": "not found, as the level stops moving", "DD-r²SCAN": "not found, as the level stops moving", "HISS": "not found, as the level stops moving", "r²SCAN": "not found, as the level stops moving"}, "Marcus's_barrier_eV": {"HSE06": 1.98, "DD-r²SCAN": "over 2.5", "HISS": "over 2.5", "r²SCAN": 1.51}, "emitted_light_eV": {"HSE06": 1.77, "DD-r²SCAN": 2.05, "HISS": 2.14, "r²SCAN": 1.46}, "its_width_at_0_K_eV": {"HSE06": 0.31, "DD-r²SCAN": 0.34, "HISS": 0.36, "r²SCAN": 0.31}, "absorbed_light_that_frees_the_carrier_eV": {"HSE06": 2.6, "DD-r²SCAN": 2.9, "HISS": 3.1, "r²SCAN": 2.21}, "no_cross_section": "The curves give none."}, "hole_capture": {"reaction": "B_i(-1) + h⁺ → B_i(0)", "centre": "attractive", "energy_released_eV": {"HSE06": 3.06, "DD-r²SCAN": 3.06, "HISS": 3.32, "r²SCAN": 2.49}, "barrier_rests_on_an_extended_curve_in": "HSE06, DD-r²SCAN, HISS and r²SCAN", "barrier_on_the_curves_eV": {"HSE06": "over 2.5", "DD-r²SCAN": "over 2.5", "HISS": "over 2.5", "r²SCAN": "over 2.5"}, "Marcus's_barrier_eV": {"HSE06": "over 2.5", "DD-r²SCAN": "over 2.5", "HISS": "over 2.5", "r²SCAN": "over 2.5"}, "emitted_light_eV": {"HSE06": 2.69, "DD-r²SCAN": 2.69, "HISS": 2.92, "r²SCAN": 2.15}, "its_width_at_0_K_eV": {"HSE06": 0.29, "DD-r²SCAN": 0.3, "HISS": 0.31, "r²SCAN": 0.29}, "absorbed_light_that_frees_the_carrier_eV": {"HSE06": 3.52, "DD-r²SCAN": 3.53, "HISS": 3.88, "r²SCAN": 2.9}, "doubts_on_the_cross_section": "In HSE06 the capture releases over three times its relaxation energy, where one vibration gives far too little, and other routes usually take over. An attractive centre often captures much faster through its hydrogen-like states.", "direct_multiphonon_cross_section_at_300_K_cm²": {"HSE06": "under 1e-24", "DD-r²SCAN": "under 1e-24", "HISS": "under 1e-24", "r²SCAN": "under 1e-24"}, "in_HSE06": {"coupling_eV_per_u½Å": 0.073, "coupling_taken_at": "B_i(0)", "Sommerfeld_factor_at_300_K": 16.0}}, "agreement_between_methods": {"the_level_lies": {"in the gap's upper half": "HSE06, DD-r²SCAN, HISS and r²SCAN"}, "the_electron's_capture_is": {"inverted": "HSE06, DD-r²SCAN, HISS and r²SCAN"}, "the_hole's_capture_is": {"inverted": "HSE06, DD-r²SCAN, HISS and r²SCAN"}, "range_of_λ_among_the_hybrids_as_percent_of_its_mean": 15}, "atoms_in_HSE06": {"orbital_that_takes_the_carrier": "By Löwdin's projections at x = 0.5 and one k-point, which can make like atoms differ, it has 50% on C2 (mostly p) and 11% on C1 (mostly p), and 2% on the half of the atoms that is furthest from the defect.", "bonds_and_near_distances_that_change_most_Å_from_0_to_-1": ["C2–B1 1.891 → 2.140", "B1–C1 1.542 → 1.475", "C2–C1 1.251 → 1.292", "C3–C1 1.351 → 1.381", "C7–C2 1.440 → 1.411", "C7–C8 1.533 → 1.504"], "columns": "atom | place at x = 0, in Å from the defect's middle | move to x = 1, in Å | moments at x = 0 and 1, in μB", "nearest_atoms": ["C1 | -0.51 0.56 -0.16 | 0.02 -0.13 -0.01 | 0.47 -0.38", "B1 | 0.51 -0.56 0.16 | 0.01 -0.01 0.10 | 0.04 0.00", "C2 | -0.31 0.24 -1.35 | -0.09 0.10 -0.10 | 0.05 0.38", "C3 | -1.46 1.39 0.32 | 0.05 -0.04 -0.03 | 0.05 -0.01", "C4 | -0.47 -1.45 1.00 | 0.02 -0.03 0.05 | 0.02 -0.02", "C5 | 1.40 0.41 1.01 | 0.02 -0.02 0.04 | 0.04 -0.02", "C6 | 1.37 -1.42 -0.89 | -0.02 0.02 0.04 | 0.00 0.02", "C7 | 0.57 1.24 -1.90 | -0.04 0.05 -0.03 | 0.04 0.00", "C8 | -0.41 2.15 -2.66 | 0.00 0.04 -0.03 | 0.00 0.03"]}, "curves_in_HSE06": {"columns": "x | Q in u½Å | the cell's energy in eV above its own minimum, of B_i(0) | of B_i(-1). Brackets mark a point that the curve leaves out, as one charge's electrons are changing their state there or before it, and a dash one that wasn't obtained.", "points": ["-1.96 | -2.20 | 2.665 | –", "-1.56 | -1.76 | 1.461 | –", "-1.14 | -1.28 | 0.666 | (1.376)", "-0.62 | -0.70 | 0.167 | (0.914)", "0.00 | 0.00 | 0.000 | 0.460", "0.25 | 0.28 | 0.023 | 0.287", "0.50 | 0.56 | 0.091 | 0.140", "0.75 | 0.84 | 0.206 | 0.038", "1.00 | 1.13 | 0.372 | 0.000", "1.49 | 1.68 | (0.718) | 0.175", "1.89 | 2.13 | (1.241) | 0.622", "2.31 | 2.60 | (2.126) | 1.409", "2.75 | 3.09 | (3.426) | 2.598"]}, "host_crystal": {"primitive_cell_Å": ["0.0000 1.7799 -1.7799", "-1.7799 -1.7799 0.0000", "0.0000 1.7799 1.7799"], "supercell_matrix": [[-3, 0, 3], [-3, 0, -3], [-3, -6, -3]], "nearest_image_Å": 10.7, "means_over_directions_in_r²SCAN": {"optical_permittivity": 5.78, "static_permittivity": 5.78}, "masses_of_one_band_and_valley_in_HSE06": {"electron": {"density_of_states": 0.48, "harmonic_mean": 0.37}, "hole": {"density_of_states": 0.61, "harmonic_mean": 0.33}}}, "notes_on_the_results": {"notes_with_values_in_HSE06_unless_they_name_another_method": ["The search for starts, in HSE06 or r²SCAN, met a state well under its own lowest B_i(-1), at this charge or another, in which the host had rearranged further or another defect had formed. That state wasn't taken as a start.", "B_i(-1) has opposed moments, and may be a broken-symmetry stand-in for its true spin state.", "In B_i(-1) an atom has taken another's site.", "When the search's B_i(-1), which is 1.26 eV above the lowest, was given a hole, it relaxed to a state 1.40 eV above the lowest B_i(0).", "In HSE06, DD-r²SCAN, HISS and r²SCAN the level stops moving along the line before it reaches the conduction band. An excited state, which an extended curve may follow, or other motions could still take it there, so this doesn't show that electrons are captured slowly.", "In HSE06, HISS and r²SCAN B_i(0) changes its electronic state on the way to the valence band, probably as its remaining electron hops to the carrier's atom. Its curve is extended from before that change."]}, "run_times": ["HSE06 relaxation and search for lower electronic states in our DFT code, 4 runs (217 atoms): 23 to 72 s each on one H100.", "HSE06 in our DFT code: both charges' relaxations, the points of both curves, and the searches for lower electronic states (217 atoms): 234 s on one H100.", "HSE06 relaxation of the perfect supercell, and band edges in the primitive cell, in our DFT code (216 atoms): 9 s on one H200.", "HSE06 electron–phonon couplings with the band edges in our DFT code (217 atoms): 138 s on one H100.", "DD-r²SCAN in our DFT code: both charges' relaxations, the points of both curves, and the searches for lower electronic states (217 atoms): 265 s on one H100.", "DD-r²SCAN relaxation of the perfect supercell, and band edges in the primitive cell, in our DFT code (216 atoms): 15 s on one H200.", "HISS in our DFT code: both charges' relaxations, the points of both curves, and the searches for lower electronic states (217 atoms): 248 s on one H100.", "HISS relaxation of the perfect supercell, and band edges in the primitive cell, in our DFT code (216 atoms): 27 s on one H200.", "r²SCAN in our DFT code: both charges' relaxations, the points of both curves, and the searches for lower electronic states (217 atoms): 1,798 s on 32 vCPUs (AMD EPYC 9755).", "r²SCAN relaxation of the perfect supercell, and band edges in the primitive cell, in our DFT code (216 atoms): 27 s on 32 vCPUs (Intel Xeon)."]}